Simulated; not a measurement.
{"formula": "La2NiPN", "space_group": "P2_1/m", "property": "band gap", "method": {"name": "HSE06, without phonons or spin–orbit coupling", "program": "dft", "known_error": "In our tests HSE06 closed several narrow gaps, of up to 0.3 eV, and an optical one of 0.75 eV. A zero can also be false where the real crystal has a lower symmetry."}, "notes": ["The calculation keeps the crystal's symmetry, so it could miss a gap that needs orbitals or charges to order, or atoms to pair."], "values": {"band_gap_eV": 0.0}, "structure": {"cell": {"a": 6.376, "b": 3.955, "c": 8.112, "beta": 107.42}, "sites": [["La", "2e", 0.2125, 0.25, 0.3893], ["La", "2e", 0.2255, 0.25, 0.9643], ["Ni", "2e", 0.5244, 0.25, 0.7497], ["P", "2e", 0.6728, 0.25, 0.3032], ["N", "2e", 0.8402, 0.25, 0.8315]], "relaxed_in": "r²SCAN", "starting_structure": "a calculated one from the Alexandria database"}, "ground_state": {"method": "r²SCAN", "program": "dft", "energy_above_hull_meV_per_atom": 45, "band_gap_eV": 0.0, "magnetic_order": "none"}, "notes_on_the_results": {"notes": ["The valence and conduction bands overlap, by at least 0.10 eV."]}, "run_times": {"this_property": ["HSE06 single point with band energies (10 atoms, 80 k-points, bands at 11 k-points): 27 s on 16 vCPUs (AMD EPYC).", "HSE06 single point (10 atoms, 80 k-points): 22 s on 16 vCPUs (AMD EPYC).", "Together these used 13 vCPU-minutes."]}}